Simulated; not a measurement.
{"formula": "K2SrInAs2", "space_group": "Pmc2_1", "property": "electric field gradients and quadrupole couplings", "method": {"name": "r²SCAN+rVV10", "program": "dft", "known_error": "In our tests on 74 crystals, 83 quadrupole couplings of various elements lay typically 10% from the measured ones, and within 25% four times in five, though small ones can be far off."}, "notes": ["The gradients are for atoms at rest. Vzz is the tensor's principal value of largest size. A coupling is the size of eQVzz/h, for the isotope's tabulated quadrupole moment Q (Stone, IAEA, INDC(NDS)-0833, 2021). A site's number counts its element's sites in the structure's order.", "Spin–orbit coupling is left out, which can move the gradients at and beside In. In our tests it moved some heavy elements' by next to nothing, and Bi's in Bi₂Se₃ by over half."], "caution": "Some of these results are doubtful; see the notes after them.", "values": {"sites": {"K1": {"Vzz_1e21_V_per_m2": -1.34, "asymmetry": 0.01, "isotope": "39K", "quadrupole_coupling_size_MHz": 1.95, "highest_NQR_line_MHz": 0.975}, "K2": {"Vzz_1e21_V_per_m2": 1.71, "asymmetry": 0.84, "isotope": "39K", "quadrupole_coupling_size_MHz": 2.49, "highest_NQR_line_MHz": 1.39}, "Sr": {"Vzz_1e21_V_per_m2": 6.91, "asymmetry": 0.15, "isotope": "87Sr", "quadrupole_coupling_size_MHz": 50.9, "highest_NQR_line_MHz": 8.47}, "In": {"Vzz_1e21_V_per_m2": -4.06, "asymmetry": 0.89, "isotope": "115In", "quadrupole_coupling_size_MHz": 75.8, "highest_NQR_line_MHz": 11.8}, "As1": {"Vzz_1e21_V_per_m2": -13.0, "asymmetry": 0.71, "Vzz_axis": "at 81° to its shortest bond (to In)", "isotope": "75As", "quadrupole_coupling_size_MHz": 97.5, "highest_NQR_line_MHz": 52.7}, "As2": {"Vzz_1e21_V_per_m2": 18.8, "asymmetry": 0.53, "Vzz_axis": "at 13° to its shortest bond (to In)", "isotope": "75As", "quadrupole_coupling_size_MHz": 141, "highest_NQR_line_MHz": 73.9}}}, "structure": {"cell": {"a": 4.456, "b": 9.322, "c": 8.716}, "sites": [["K", "2a", 0, 0.1831, 0], ["K", "2b", 0.5, 0.0829, 0.3168], ["Sr", "2a", 0, 0.4501, 0.3976], ["In", "2b", 0.5, 0.3068, 0.7066], ["As", "2a", 0, 0.1618, 0.6004], ["As", "2b", 0.5, 0.4165, 0.1266]], "relaxed_in": "r²SCAN+rVV10", "starting_structure": "a calculated one from the Alexandria database"}, "ground_state": {"method": "r²SCAN+rVV10", "program": "dft", "energy_above_hull_meV_per_atom": 45, "magnetic_order": "none"}, "notes_on_the_results": {"notes": ["By Löwdin's projections, As1's p orbital along the axis of Vzz holds 1.57 electrons, and the two across it 1.30 each on average; As2's p orbital along the axis of Vzz holds 1.17 electrons, and the two across it 1.46 each on average. These counts move charge from anions to cations, so they compare only between sites with like neighbours, and to about 0.03 electron. In our tests such counts followed large changes of a gradient, but not always those of about 10%.", "At K1, K2, Sr and In, a coarser mesh of k-points may change the gradient by up to a quarter, or by 0.04 × 10²¹ V/m² where it is small.", "Where the asymmetry is near 1, Vzz's sign and axis say little.", "The remaining notes are on the crystal's structure and ground state.", "The crystal's relaxation moved far from the starting structure."]}, "run_times": {"this_property": ["r²SCAN+rVV10 single point with electric field gradients, 2 runs (12 atoms): 19 s (270 k-points) and 40 s (500 k-points) on 16 vCPUs (Intel Xeon).", "r²SCAN+rVV10 single point (12 atoms, 240 k-points): 26 s on 16 vCPUs (Intel Xeon).", "Together these used 23 vCPU-minutes."]}}